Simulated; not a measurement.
{"formula": "Sr2FeNbO6", "space_group": "Fm-3m", "property": "effective masses", "method": {"name": "r²SCAN+U without spin–orbit coupling or phonons, as the bare bands' conductivity masses, averaged over each edge's carriers at 300 K", "program": "The DFT code and BoltzTraP2 26.3.1", "known_error": "We have no test on magnets, whose masses depend strongly on the functional and the U."}, "notes": ["The distance to the next band is the least at one k-point, among the states within 0.1 eV of the edge.", "The masses are averaged over magnetic domains.", "The moments are held in their order, which a real crystal may have lost at 300 K. Another order, even of nearly the same energy, can halve or double a heavy mass.", "These masses can depend strongly on the U, and with the same U two codes differed by a quarter in one of our tests. Real carriers in such a crystal may hop as small polarons, which are left out.", "The remaining notes are on the crystal's structure and ground state.", "The crystal lies 7 meV per atom above another structure of this formula, one from OQMD in space group I4/m.", "In our tests on oxides, the gap in r²SCAN with a U missed measured ones by 0.5 eV on average, and was about as often too wide as too narrow.", "r²SCAN+U can choose the wrong magnetic order, or give one to a crystal that really has none."], "values": {"electron_mass_mₑ": 2.1, "electron_density_of_states_mass_mₑ": 4.6, "effective_density_of_conduction_states_at_300_K_per_cm3": 2.4e+20, "distance_to_the_next_conduction_band_of_its_spin_eV": 0.0, "hole_mass_mₑ": 1.3, "hole_density_of_states_mass_mₑ": 4.2, "effective_density_of_valence_states_at_300_K_per_cm3": 2.1e+20, "distance_to_the_next_valence_band_of_its_spin_eV": 0.0}, "structure": {"cell": {"a": 7.959}, "sites": [["Sr", "8c", 0.25, 0.25, 0.25], ["Fe", "4a", 0, 0, 0], ["Nb", "4b", 0.5, 0.5, 0.5], ["O", "24e", 0.2518, 0, 0]], "relaxed_in": "r²SCAN+U (U = 2.5 eV on Fe)", "starting_structure": "a calculated one from the Materials Project"}, "ground_state": {"method": "r²SCAN+U", "program": "dft", "energy_above_hull_meV_per_atom": 7, "magnetic_order": "antiferromagnetic"}, "notes_on_the_results": {"notes": ["Two bands of one spin meet at the valence top, to within 5 meV.", "The magnetic cell is twice as large as the crystal's primitive cell. That folds the bands, so the next band can be the same one, brought from another wavevector."]}, "run_times": {"this_property": ["r²SCAN+U single point with band energies, 6 runs (20 atoms, 196 k-points, spin-polarised): from 17 s (bands at 32 k-points) to 1.7 min (bands at 320 k-points) on 16 vCPUs (AMD EPYC), summing to 5.3 min.", "BoltzTraP2, band interpolation and Boltzmann transport (20 atoms, 18 bands, 533 irreducible k-points): 31 s on 4 vCPUs (AMD EPYC).", "Together these used 87 vCPU-minutes."]}}